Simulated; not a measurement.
{"formula": "K3RhO4", "space_group": "P-1", "property": "refractive index and optical absorption", "method": {"name": "r²SCAN by independent particles, moved to HSE06's gap, without excitons, local fields, phonons or spin–orbit coupling", "program": "dft"}, "notes": ["The onsets share the error of HSE06's gap. In our tests on 13 compounds of Ru, Rh or Os without moments, to which it gave under 2.3 eV, HSE06's gap was always wider than the measured one, by 0.35 eV on average.", "Coordinates of k are in the reciprocal axes of the conventional cell."], "caution": "Some of these results are doubtful; see the notes after them.", "structure": {"cell": {"a": 6.238, "b": 6.33, "c": 7.432, "alpha": 102.96, "beta": 94.83, "gamma": 105.77}, "sites": [["K", "2i", 0.1608, 0.2864, 0.4601], ["K", "2i", 0.1635, 0.2762, 0.9758], ["K", "2i", 0.3336, 0.7249, 0.8415], ["Rh", "2i", 0.3472, 0.8162, 0.3251], ["O", "2i", 0.0605, 0.5765, 0.263], ["O", "2i", 0.2678, 0.976, 0.1648], ["O", "2i", 0.3284, 0.9192, 0.5732], ["O", "2i", 0.4999, 0.385, 0.7603]], "relaxed_in": "r²SCAN", "starting_structure": "a guess, made by putting other elements into another crystal's structure, and relaxing or resizing it with learned potentials"}, "values": {"refractive_index_at_long_wavelengths": 1.98, "electronic_permittivity": 3.9, "refractive_index_at_589_nm": 2.16, "refractive_index_at_589_nm_by_polarisation": {"at 37° from c": 2.01, "at 33° from b": 2.09, "at 58° from c": 2.36}, "birefringence_at_long_wavelengths": 0.188, "birefringence_at_589_nm": 0.355, "abbe_number": null, "onset_of_direct_absorption_at_1_per_μm_eV": 2.4, "onset_above_band_gap_eV": 0.08, "onset_of_direct_absorption_at_10_per_μm_eV": 2.61, "direct_absorption_at_589_nm_per_μm": 0, "efficiency_of_an_ideal_solar_cell_0.5_μm_thick_by_direct_absorption_percent": 12.5}, "ground_state": {"method": "r²SCAN", "program": "dft", "energy_above_hull_meV_per_atom": 0, "magnetic_order": "none"}, "notes_on_the_results": {"notes": ["The shift to HSE06's gap, of 1.37 eV, is probably set by d or f levels. It would then be false for the other transitions, and this spectrum far from the real one.", "Every transition is moved up by 1.37 eV, which makes the least direct gap 2.40 eV, as in HSE06. The band gap in HSE06 is 2.32 eV, and without phonons nothing is absorbed between the two.", "The transition across r²SCAN's least direct gap, at a point near k = (−0.3, 0.4, 0.37), is weak: its Kane energy 2|p|²/m is 0.03 eV, as a mean over polarisations. The first transition at that point whose mean Kane energy is 1 eV or more lies 3.00 eV higher.", "Some polarisation reaches 1 per μm at 2.40 eV, and at 2.50 eV all of them do, a spread of 0.10 eV. The first polarisation lies at 53° from b and the last at 25° from c, 86° apart.", "Up to 9 eV, the mean ε₂, smoothed by 0.1 eV, has 6 peaks, of which the lowest in energy and the most prominent are 2.6 at 2.8 eV, 5.8 at 5.4 eV, 4.2 at 7.1 eV and 4.3 at 7.9 eV.", "The mean index rises by 0.3390 from 656 to 486 nm, for an Abbe number of 3.4, which doesn't count, since the crystal absorbs at or near those wavelengths.", "Sunlight (AM1.5G) offers 8.6 mA/cm² above the band gap of 2.32 eV, of which a film 500 nm thick on a mirror, with no reflection at its front, absorbs 6.7 by direct transitions. With only the radiative loss of a perfect absorber with that gap, a film's efficiency would be 12.5%. That is as uncertain as the absorption near the edge.", "The shift exceeds the gap that it corrects, so the strength of the absorption near the edge is uncertain.", "The remaining notes are on the crystal's structure and ground state.", "In our tests on compounds of Rh, Ir, Pd, Pt or Au with oxygen or a halogen, so narrow a gap in r²SCAN was typically 45 to 65% narrower than HSE06's, which may itself be too wide."], "on_the_method": {"known_error": "In our test on pyrite, in which so large a shift was set by d levels, this method put the edge of absorption over 1 eV too high."}}, "run_times": {"this_property": ["HSE06 single point with band energies (16 atoms, 64 k-points, bands at 1 k-point): 28 s on 32 vCPUs (Intel Xeon).", "r²SCAN single point with independent-particle optics (16 atoms, 120 k-points, 133 bands, k·p interpolation between the k-points): 38 s on 16 vCPUs (Intel Xeon).", "r²SCAN single point with independent-particle optics (16 atoms, 120 k-points, 1 k-point for the optics, 32 empty bands): 26 s on 16 vCPUs (Intel Xeon).", "Together these used 32 vCPU-minutes."]}}